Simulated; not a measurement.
{"formula": "GaAl4Sb5", "space_group": "Imm2", "property": "spontaneous polarisation and its reversal", "method": {"name": "r²SCAN+rVV10, with a search for a non-polar structure from which the Berry phase could be followed, at 0 K", "program": "The DFT code, with our own scripts for that search", "known_error": "The error of these figures isn't known, since our tests against measurement counted no such run."}, "notes": ["Of four far references that were found, DFT was given only the two that a learned potential, PET-OMat, chose after relaxing each itself. No value here is the potential's.", "The search can miss a real ferroelectric, as in our tests it did NaNO₂, which reverses by turning its groups.", "The values leave out spin–orbit coupling.", "The remaining notes are on the crystal's structure and ground state.", "The gap in r²SCAN+rVV10 is typically 20 to 30% too narrow, by our tests.", "With spin–orbit coupling a gap in r²SCAN+rVV10 is usually too narrow, so it needn't be nearer the real one than the gap without."], "caution": "Some of these results are doubtful; see the notes after them.", "values": {"spontaneous_polarisation_μC_per_cm2": null, "switching_barrier_upper_bound_meV_per_atom": null, "polar_well_depth_upper_bound_meV_per_atom": null, "ideal_switching_field_upper_bound_MV_per_cm": null}, "structure": {"cell": {"a": 4.35, "b": 21.729, "c": 6.142}, "sites": [["Ga", "2a", 0, 0, 0], ["Al", "4d", 0, 0.1996, 0.0005], ["Al", "4d", 0, 0.4004, 0.0001], ["Sb", "2b", 0, 0.5, 0.7476], ["Sb", "4d", 0, 0.0994, 0.7503], ["Sb", "4d", 0, 0.2999, 0.7506]], "relaxed_in": "r²SCAN+rVV10", "starting_structure": "a calculated one from the Materials Project"}, "ground_state": {"method": "r²SCAN+rVV10", "program": "dft", "energy_above_hull_meV_per_atom": 1, "magnetic_order": "none"}, "notes_on_the_results": {"notes": ["This run failed a check, so its figures are only in these notes, as calculated, and aren't given as values. The non-polar structure that was found is so distant that, without a firm path to it, it says little of the polar well.", "No polarisation or barrier is given. The reference is a non-polar structure halfway to the reversed crystal, but it has no gap, or one under 0.15 eV, in r²SCAN+rVV10 (whose gaps are usually too narrow). Each atom is taken straight to a nearby place of its kind in the reversed copy, so routes on which a group turns far, and most on which layers slide, aren't tried.", "Relaxed with its symmetry held, the reference has space group Immm, and came out 296 meV per atom above the crystal.", "With its own axes and origin, it has a = 4.792 Å, b = 5.662 Å and c = 16.831 Å, with Ga at 2a (0, 0, 0), Al at 4i (0, 0, 0.1999), Al at 4i (0, 0, 0.3998), Sb at 2d (0.5, 0, 0.5), Sb at 4j (0.5, 0, 0.1036) and Sb at 4j (0.5, 0, 0.2993).", "The search found only far references, which take a large shear, or a shift of over 1.2 Å for some atom or 0.56 Å as a root mean square. A real crystal may well not switch by so long a route."]}, "run_times": {"this_property": ["The learned potential PET-OMat, screening of polarisation-switching paths (10 atoms, 4 paths): 19 s on 4 vCPUs (Intel Xeon).", "r²SCAN+rVV10 relaxation, 2 runs (10 atoms, 36 k-points): 31 s (14 steps) and 39 s (20 steps) on 4 vCPUs (AMD EPYC).", "r²SCAN+rVV10 relaxation, 5 runs (10 atoms): from 13 s (200 k-points, 8 steps) to 26 s (192 k-points, 14 steps) on 16 vCPUs (AMD EPYC), summing to 87 s.", "r²SCAN+rVV10 single point (10 atoms, 405 k-points): 9 s on 16 vCPUs (AMD EPYC).", "Together these used 32 vCPU-minutes."]}}